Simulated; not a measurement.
{"formula": "MnPd2Au", "space_group": "P4/mmm", "property": "orbital make-up of the electronic states", "method": {"name": "r²SCAN, with Löwdin's projections of the states", "program": "our DFT code", "known_error": "In our tests on 61 crystals, our DFT code and VASP agreed within 0.05 eV on a centre and 1 point on a share nine times in ten, but another choice of orbitals often changes a share by 10 to 60% of itself, and typically moves a centre by 0.1 eV, or by 0.3 for an early metal's d and 0.7 for a metal's p."}, "notes": ["Our DFT code projects the states on free atoms' orbitals, made orthogonal by Löwdin's method, and our own script averages over energy, so counts and shares are approximate.", "A shell's centre is the mean energy of the middle 80% of its filled states, over all its element's atoms, and its marks are the means around their 10% and 90% points. Its count includes its share of the bonds, so a formally empty shell has one too.", "Energies are from the Fermi level, and states are counted down to −12 eV. A shell may have gaps between its marks, so its centre is a mean and needn't be a level. Weight in a distant band can pull a mark far out, and the centre too.", "Densities of states are of both spins, and are converged to about 5%, except beside narrow peaks and in dips. Those at the Fermi level are averaged over about 0.1 eV, so beside a steep edge they take in its tail.", "These states are calculated without spin–orbit coupling, which would split Au 5d.", "The remaining notes are on the crystal's structure and ground state.", "r²SCAN can give a metal moments that are too large, or that the real one lacks, and can choose the wrong order."], "caution": "Some of these results are doubtful; see the notes after them.", "values": {"filled_shells": {"Mn 3d": {"electrons_per_atom": 5.4, "centre_eV": -3.04, "lower_mark_eV": -4.9, "upper_mark_eV": -1.3}, "Pd 4d": {"electrons_per_atom": 9.4, "centre_eV": -2.48, "lower_mark_eV": -4.9, "upper_mark_eV": -0.8}, "Au 5d": {"electrons_per_atom": 9.7, "centre_eV": -4.47, "lower_mark_eV": -5.7, "upper_mark_eV": -1.8}}, "states_at_the_fermi_level_per_eV_per_atom": 0.31, "mean_states_per_eV_per_atom_in_ranges_from_the_fermi_level": {"−1.5 to 0 eV": 1.16, "−0.3 to 0 eV": 0.44, "0 to 0.3 eV": 0.25, "0 to 1.5 eV": 0.21}, "shares_at_the_fermi_level_percent": {"Pd 4d": 40, "Mn 3d": 14, "Au 5d": 5, "the rest": 42}, "states_at_the_fermi_level_per_eV_per_atom_of_its_element": {"Mn 3d": 0.17, "Pd 4d": 0.25, "Au 5d": 0.062}}, "structure": {"cell": {"a": 4.009, "c": 3.852}, "sites": [["Mn", "1a", 0, 0, 0], ["Pd", "2e", 0, 0.5, 0.5], ["Au", "1c", 0.5, 0.5, 0]], "relaxed_in": "r²SCAN", "starting_structure": "a calculated one from the Alexandria database"}, "ground_state": {"method": "r²SCAN", "program": "our DFT code", "energy_above_hull_meV_per_atom": 0, "magnetic_order": "ferromagnetic"}, "notes_on_the_results": {"notes": ["Within 1.5 eV of the Fermi level the density of states, per eV and atom and averaged over about 0.1 eV, is highest (1.99) at the lower end of that range. Within 1.5 eV of the Fermi level it is lowest (0.16) at +1.05 eV.", "The rest of the states lies in shells that aren't named, such as most elements' outer s, or in no orbital, as between the atoms. At the Fermi level it is so large that the named shells are a poor description. Most metals' empty p shells aren't projected on, so their neighbours' counts and shares take in part of that weight."]}, "run_times": {"this_property": ["Our DFT code, r²SCAN single point with density of states (4 atoms, 9×9×9 k-mesh, 4,352-point k-mesh for the density of states, spin-polarised): 40 s on 4 vCPUs (AMD EPYC)."]}}